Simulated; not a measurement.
{"formula": "La3OsO7", "space_group": "Cmcm", "property": "magnetic ground state among collinear orders", "method": {"name": "r²SCAN", "program": "dft", "known_error": "On insulators without a U in our tests, it told rightly whether a magnet has a net moment or is an antiferromagnet in 124 of 135, missed measured ordered moments by 0.4 μB on average, and gave an order to 9 of 22 that really have none. Its competing phases and elements may have used one too. Put on one zero, their energies agreed within 0.13 meV per atom in nine of ten, but about one magnetic run in fifty ended in another state."}, "notes": ["The moments are spins alone, and a site's is that within a sphere whose radius is about 0.4 of its atom's shortest bond. That holds only a third to three quarters of a 4d or 5d ion's spin.", "A label such as O3 counts that element's sites, in the structure's order.", "The values with spin–orbit coupling rest on a further run, with no atom moved and the spins started along c. All the others leave it out.", "With spin–orbit coupling a gap in r²SCAN is usually too narrow, so it needn't be nearer the real one than the gap without.", "The magnetic orders were compared without spin–orbit coupling, which is strong on Os, and can change which is lowest."], "caution": "Some of these results are doubtful; see the notes after them.", "structure": {"cell": {"a": 11.211, "b": 7.509, "c": 7.636}, "sites": [["La", "4a", 0, 0, 0], ["La", "8g", 0.2235, 0.3105, 0.25], ["Os", "4b", 0, 0.5, 0], ["O", "4c", 0, 0.4299, 0.25], ["O", "8g", 0.1303, 0.0306, 0.25], ["O", "16h", 0.1235, 0.3168, 0.538]], "relaxed_in": "r²SCAN", "starting_structure": "a calculated one from the Materials Project"}, "values": {"magnetic_order": "antiferromagnetic", "kind_of_order_is_decided_in_this_method": true, "net_moment_μB_per_formula_unit": 0.0, "site_moments_μB": {"Os": [1.31, -1.31], "O3": [0.13, -0.13]}, "with_spin_orbit": {"sizes_of_spin_moments_μB": {"Os": 1.27}}, "without_it_on_the_same_k_points": {"sizes_of_spin_moments_μB": {"Os": 1.31}}, "list_of_orders": [{"order": "spins opposed in all of the Os–Os pairs at 3.82 Å and all at 6.74 Å", "energy_meV_per_magnetic_atom": -49}, {"order": "the ground state's order (spins opposed in all of the Os–Os pairs at 3.82 Å and half at 6.74 Å)", "energy_meV_per_magnetic_atom": -49}, {"order": "spins opposed in all of the Os–Os pairs at 3.82 Å and none at 6.74 Å", "energy_meV_per_magnetic_atom": -47}, {"order": "spins opposed in half of the Os–Os pairs at 3.82 Å and half at 6.74 Å", "energy_meV_per_magnetic_atom": -28}, {"order": "parallel spins", "energy_meV_per_magnetic_atom": 0}]}, "measured": ["The measured magnetic order is antiferromagnetic, at 5 K, by neutron diffraction, on a powder (Morrow et al., arXiv:1506.02052, 2015).", "The measured ordered moment of its Os atoms is 1.7 μB, at 5 K, by neutron diffraction, on a powder (Morrow et al., arXiv:1506.02052, 2015).", "A real order can be non-collinear, or repeat over a longer distance than any of the few arrangements that are calculated.", "An ordered moment that is measured by neutrons includes the orbital part, and in an antiferromagnet is lowered by zero-point fluctuations of the spins, while a calculated one is the spin within a sphere."], "ground_state": {"method": "r²SCAN", "program": "dft", "energy_above_hull_meV_per_atom": 0}, "notes_on_the_results": {"notes": ["By their coarse meshes of k-points, the list's energies can be several meV off.", "Spins are opposed in all of the Os–Os pairs at 3.82 Å. The spins form alternating (112) layers, 3.3 Å apart. The pairs that O bridges at over 140° are Os–O–Os at 3.82 Å (149°), all opposed.", "This is the lowest state found from ten collinear starts. The list's distances and energies, per Os, are from rougher runs with fewer k-points, on the structure relaxed from parallel spins. With the two compared states relaxed and with the full k-points, this state lies 61 meV per Os below parallel spins. The order that is lowest in the list has no final run to set against this one, so the pattern of the opposed spins is in doubt. The list leaves out further states, from −28 up.", "The ground state's band edges weren't searched for again with spin–orbit coupling, so its gap with that may be too wide.", "Without a U, the gap in r²SCAN of a compound with moments on an open d shell can be several times too narrow."]}}